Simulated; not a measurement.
{"formula": "MgSiO3", "space_group": "R-3", "property": "point defect", "of": {"defect": "P on Si's site"}, "method": {"name": "HSE06 supercell at one k-point, with the atoms held where r²SCAN left them after a search in PBEsol, and corrected for its size", "program": "VASP 6.6.1, with our DFT code for the band gap and the permittivities, and pydefect 0.10.1 for the correction"}, "notes": ["Charges from +1 to −1 were calculated, in a supercell of 80 atoms whose images lie 9.5 Å apart. There, at one mean-value k-point, away from Γ, VASP relaxed eleven defect structures with PBEsol, and then, with r²SCAN, the best at each charge that the defect held. A relaxation stops, often at its first step in the second functional, once it is predicted to gain under 4 meV more in the first or 8 meV in the second, and that gain is counted. One that runs out of steps may have up to 50 meV left. The size correction (after Kumagai and Oba) uses a static permittivity of 9.2 to 9.3 by axis.", "Only the nearest neighbours are listed, so longer bonds may be left out.", "The remaining notes are on the crystal's structure and ground state.", "The gap in r²SCAN is typically 20 to 30% too narrow, by our tests."], "caution": "Some of these results are doubtful; see the notes after them.", "values": {"host_band_gap_eV": 8.13, "stable_charges": [1, -1], "transition_levels": [{"charges": "+1/-1", "above_valence_band_eV": 6.04, "below_conduction_band_eV": 2.09}]}, "structure": {"cell": {"a": 4.731, "c": 13.562}, "sites": [["Mg", "6c", 0, 0, 0.1404], ["Si", "6c", 0, 0, 0.3422], ["O", "18f", 0.0113, 0.3807, 0.9264]], "relaxed_in": "r²SCAN", "starting_structure": "a calculated one from the Materials Project"}, "ground_state": {"method": "r²SCAN", "program": "our DFT code", "energy_above_hull_meV_per_atom": 109, "magnetic_order": "none"}, "notes_on_the_results": {"notes": ["VASP then ran HSE06 on three of the defect's structures and on the perfect cell, with the atoms held. Those are the states that were stable in r²SCAN or might become so, and the hybrid hasn't tested any other charge. The valence-band top is the perfect cell's highest level, moved by r²SCAN's step from its k-point to the true top, and the gap of 8.1 eV is HSE06's by our DFT code.", "As the Fermi level rises through the gap, the defect's charge goes from +1 to −1. (+1/−1) lies 6.04 eV above the valence-band top and 2.09 eV below the conduction-band bottom. It takes more than one electron at once (negative U), and there the charge 0 lies 0.46 eV higher.", "Counting from the valence-band top, the study from r²SCAN's energies, in the same gap, has (+1/−1) at 5.99 eV.", "At a charge of +1, it has 6 O at 1.70 to 1.76 Å, where Si had 6 O at 1.76 to 1.83 Å. At a charge of −1, it has 3 O at 1.69 Å, where Si had 6 O at 1.76 to 1.83 Å (of which 3 O are now 2.40 Å away), and lies 0.3 Å off the site.", "HSE06 often makes so wide a gap too narrow, by a few tenths of an eV or, in the widest, by over 2 eV, so levels may lie further from one edge or both than is given, and one just inside the true gap may be missed.", "The remaining notes are on the crystal's structure and ground state.", "The crystal lies 109 meV per atom above another structure of this formula, a measured one (COD 1548551) in space group P2_1/c."], "on_the_method": {"known_error": "Twenty donors' levels were 0.13 eV from measured ones on average, but the eight deeper than 0.1 eV were 0.3 off and the worst 1.2."}}, "run_times": {"this_property": ["Our DFT code, r²SCAN single point (10 atoms, 100 k-points): 5 s on 4 vCPUs (AMD EPYC).", "Our DFT code, HSE06 single point with band energies (10 atoms, 4×4×4 k-mesh, bands at 1 k-point): 11 s on 16 vCPUs (AMD EPYC).", "Our DFT code, r²SCAN single point with band energies (10 atoms, 6×6×6 k-mesh, bands at 4 k-points): 7 s on 4 vCPUs (AMD EPYC).", "Our DFT code, r²SCAN DFPT Γ-point phonons, permittivity and Born charges with their ground state (10 atoms, 100 k-points, further k-points of its own for the field's response): 11 s on 16 vCPUs (AMD EPYC).", "pydefect, finite-size charge corrections, 12 runs: 2 to 3 s each on 4 vCPUs (AMD EPYC), summing to 28 s.", "Its runs, timed or not, include those on the perfect crystal, and the semilocal search for the defect's structures."]}}